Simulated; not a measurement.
{"formula": "CuFeBr3Cl", "space_group": "P1", "property": "electric field gradients and quadrupole couplings", "method": {"name": "r²SCAN+U+rVV10 (U = 2.5 eV on Fe)", "program": "dft", "known_error": "In our tests on 74 crystals, none a known magnet or with a U, 83 quadrupole couplings lay typically 10% from the measured ones, but small ones can be far off, and in four salts with nearly degenerate d orbitals Fe's Mössbauer splittings were mostly 1.6 to 3 times too large."}, "notes": ["The gradients are for atoms at rest. Vzz is the tensor's principal value of largest size. A coupling is the size of eQVzz/h, for the isotope's tabulated quadrupole moment Q (Stone, IAEA, INDC(NDS)-0833, 2021). A site's number counts its element's sites in the structure's order.", "The gradients are those of the magnetic state, whose order, uneven filling of the orbitals or slight distortion can give a site a gradient or an asymmetry that the structure's symmetry forbids. Where it makes a site's atoms differ, the largest is given. An NQR line leaves out the hyperfine field of that order, which would split it.", "The remaining notes are on the crystal's structure and ground state.", "r²SCAN binds monovalent Cu in halides too weakly against divalent Cu and the metal, by 0.3 to 0.5 eV for each Cu atom in our tests against measurement. So it makes the real CuCl, CuBr and CuI unstable, and halides with less Cu too stable.", "In our tests on five chlorides and bromides, the gap in r²SCAN with a U was up to 1.5 eV too narrow.", "r²SCAN+U+rVV10 can choose the wrong magnetic order, or give one to a crystal that really has none."], "caution": "Some of these results are doubtful; see the notes after them.", "structure": {"cell": {"a": 5.509, "b": 5.518, "c": 6.547, "alpha": 114.95, "beta": 114.5, "gamma": 89.82}, "sites": [["Cu", "1a", 0, 0, 0], ["Fe", "1a", 0.7568, 0.242, 0.4866], ["Br", "1a", 0.1343, 0.121, 0.7422], ["Br", "1a", 0.3862, 0.8614, 0.2419], ["Br", "1a", 0.6228, 0.6105, 0.7414], ["Cl", "1a", 0.8712, 0.3559, 0.2438]], "relaxed_in": "r²SCAN+U+rVV10 (U = 2.5 eV on Fe)", "starting_structure": "a calculated one from the Open Quantum Materials Database"}, "values": {"sites": {"Cu": {"Vzz_1e21_V_per_m2": -1.26, "asymmetry": 0.4, "Vzz_axis": "at 44° to its shortest bond (to Cl)", "isotope": "63Cu", "quadrupole_coupling_size_MHz": 6.71, "highest_NQR_line_MHz": 3.44}, "Fe": {"Vzz_1e21_V_per_m2": 1.35, "asymmetry": 0.35}, "Br1": {"Vzz_1e21_V_per_m2": -19.8, "asymmetry": 0.96, "isotope": "79Br", "quadrupole_coupling_size_MHz": 148, "highest_NQR_line_MHz": 84.4}, "Br2": {"Vzz_1e21_V_per_m2": -20.2, "asymmetry": 0.9, "isotope": "79Br", "quadrupole_coupling_size_MHz": 151, "highest_NQR_line_MHz": 84.9}, "Br3": {"Vzz_1e21_V_per_m2": -20.1, "asymmetry": 0.96, "isotope": "79Br", "quadrupole_coupling_size_MHz": 150, "highest_NQR_line_MHz": 85.9}, "Cl": {"Vzz_1e21_V_per_m2": 9.26, "asymmetry": 0.98, "isotope": "35Cl", "quadrupole_coupling_size_MHz": 18.3, "highest_NQR_line_MHz": 10.5}}}, "ground_state": {"method": "r²SCAN+U+rVV10", "program": "dft", "energy_above_hull_meV_per_atom": 82, "magnetic_order": "antiferromagnetic"}, "notes_on_the_results": {"notes": ["By Löwdin's projections, Cu's d orbitals hold 9.79 electrons, and dxy + dx²−y² − (dxz + dyz)/2 − dz² is −0.02, with z along the axis of Vzz. These counts move charge from anions to cations, so they compare only between sites with like neighbours, and to about 0.03 electron. A positive imbalance makes Vzz more positive, but uneven p orbitals, which aren't counted, often outweigh it.", "Where the asymmetry is near 1, Vzz's sign and axis say little."]}, "run_times": {"this_property": ["r²SCAN+U+rVV10 single point with electric field gradients (12 atoms, 147 k-points, spin-polarised): 99 s on 16 vCPUs (Intel Xeon).", "r²SCAN+U+rVV10 single point (12 atoms, 147 k-points, spin-polarised): 2.1 min on 16 vCPUs (Intel Xeon).", "Together these used 60 vCPU-minutes."]}}